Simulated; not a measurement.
{"formula": "CuCd2NpO6", "space_group": "C2/m", "property": "relaxed structure and formation energy", "method": {"name": "r²SCAN+U (U = 3 eV on Cu)", "program": "dft", "known_error": "On oxides, oxysalts and halides of mono- and divalent Cu in our tests, each left out of the fit of its elements' energies, it missed measured formation enthalpies by 0.02 eV per atom on average."}, "notes": ["A learned potential took the relaxation's first steps, and DFT finished it. No distortion of lower symmetry was looked for, except any that an order of spins or orbitals brings, so the crystal may be unstable against one.", "The values with spin–orbit coupling rest on a further run, with no atom moved and the spins started along c. All the others leave it out. With Pa to Cm we haven't tested the coupling's effect on the formation energy against measurement, and it can differ much between functionals and between programs.", "The hull is built from a list of measured and predicted phases of these elements, in the same method. Most of those were relaxed by a learned potential and then loosely by DFT, which in a few left the potential's cell as it was.", "The energies of the metals with a U, and of O₂, F₂ and Cl₂, each have a shift that is fitted to measured formation enthalpies.", "A label such as O1 counts that element's sites, in the structure's order.", "Our list of phases has no other structure of this formula, so none was compared.", "A partly filled 5f shell has several states in r²SCAN, and a calculation can end in one that is up to 0.1 eV per atom above the lowest, with another gap and another ranking of the magnetic orders.", "The moments on neptunium are the spins alone, without the orbital moment, which opposes the spin and is usually as large or larger. The real moments on neptunium, and their order, may be quite different, or they may vanish.", "Neptunium has no stable isotope, so this crystal is radioactive.", "Its gap is called direct or indirect in the zone of the magnetic cell, which is twice as large as the crystal's primitive cell and folds its bands. r²SCAN puts the filled 5f levels of neptunium too high and the empty ones too low, so the real gap may be much wider than r²SCAN's, as it was by 1.5 to 2 eV in our tests of three dioxides.", "With spin–orbit coupling a gap in r²SCAN+U is usually too narrow, so it needn't be nearer the real one than the gap without.", "r²SCAN+U can choose the wrong magnetic order, or give one to a crystal that really has none."], "caution": "Some of these results are doubtful; see the notes after them.", "values": {"formation_energy_eV_per_atom": -1.952, "energy_above_hull_meV_per_atom": 24, "band_gap_eV": 1.45, "gap_is_direct": false, "least_direct_gap_eV": 1.66, "density_g_per_cm3": 7.85, "volume_Å3_per_atom": 13.14, "magnetic_order": "antiferromagnetic", "kind_of_order_is_decided_in_this_method": true, "net_moment_μB_per_formula_unit": 0.0, "formation_energy_with_spin_orbit_eV_per_atom": -1.978, "band_gap_with_spin_orbit_eV": 1.34, "dimensions_of_bonding": 3, "is_polar": false, "nearest_neighbours_Å": {"Np–O": 1.94, "Cu–O": 1.95, "Cd–O": 2.16}, "neighbours": {"Cu": "6 O (4 at 1.95 and 2 at 2.77 Å) [CuO₄ square]", "Cd": "5 O (1 at 2.16, 2 at 2.28 and 2 at 2.35 Å) [distorted CdO₅ square pyramid]", "Np": "6 O (2 at 1.94 and 4 at 2.15 Å) [NpO₆ octahedron, uneven bonds, angles 86 to 94°]", "O1": "1 Np at 1.94 Å, 1 Cd at 2.16 Å and 1 Cu at 2.77 Å", "O2": "1 Cu at 1.95 Å, 1 Np at 2.15 Å and 2 Cd at 2.28 and 2.35 Å"}, "shortest_distances_of_other_pairs_Å": {"Cu–Cd": 3.16, "Cd–Np": 3.29, "Cd–Cd": 3.48, "Cu–Np": 3.87}, "lowest_mixture_of_other_formulas": [{"formula": "Cd3NpO6", "space_group": "P2_1/c", "share_of_atoms": 0.5, "formation_energy_eV_per_atom": -2.082, "structure_is_by_analogy": true}, {"formula": "CdNpO4", "space_group": "Cmmm", "share_of_atoms": 0.3, "formation_energy_eV_per_atom": -2.576, "structure_is_by_analogy": true}, {"formula": "CuO", "space_group": "C2/c", "share_of_atoms": 0.2, "formation_energy_eV_per_atom": -0.813, "structure_is_from": "the Materials Project"}], "energy_above_that_mixture_meV_per_atom": 24}, "structure": {"cell": {"a": 10.064, "b": 5.623, "c": 5.313, "beta": 119.04}, "sites": [["Cu", "2a", 0, 0, 0], ["Cd", "4i", 0.2521, 0, 0.8096], ["Np", "2d", 0, 0.5, 0.5], ["O", "4i", 0.2957, 0, 0.4491], ["O", "8j", 0.0765, 0.2389, 0.8368]], "relaxed_in": "r²SCAN+U (U = 3 eV on Cu)", "before_relaxation": {"source": "a calculated one from the Alexandria database", "space_group": "C2/m", "cell": {"a": 10.43, "b": 5.665, "c": 5.302, "beta": 117.92}, "sites": [["Cu", "2a", 0, 0, 0], ["Cd", "4i", 0.2513, 0, 0.8154], ["Np", "2d", 0, 0.5, 0.5], ["O", "4i", 0.3061, 0, 0.4656], ["O", "8j", 0.0781, 0.2374, 0.8397]]}}, "notes_on_the_results": {"notes": ["Through its 6 O, Cu shares edges with 2 Cd, and corners with 6 Cd and 6 Np. Through its 5 O, Cd shares edges with 1 Cu, 2 Cd and 1 Np, and corners with 3 Cu and 3 Np. Through its 6 O, Np shares edges with 2 Cd, and corners with 6 Cu and 6 Cd.", "The formation energy is relative to Cu's fitted energy, hcp Cd, α-Np and O₂'s fitted energy.", "Occupations of the d shells' natural orbitals, out of 1 for each spin, with U = 3 eV on Cu: Cu, majority 1.00 × 2, 0.99, 0.98 × 2 and minority 1.00 × 2, 0.99, 0.98, 0.35.", "The electrons with a U may settle in several states, and this is the lowest that a search found in this cell."]}, "run_times": {"relaxation_and_ground_state": ["The learned potential PET-OMat, first guess at the structure, which DFT may not use (10 atoms): 6 s on 4 vCPUs (Intel Xeon).", "r²SCAN+U single point, 15 runs: from 10 s (10 atoms, 72 k-points, light settings) to 64 s (20 atoms, 50 k-points, spin-polarised, light settings) on 4 vCPUs, summing to 7.8 min.", "r²SCAN+U single point, 16 runs (spin-polarised): from 15 s (20 atoms, 40 k-points, light settings) to 1.8 min (40 atoms, 20 k-points, light settings) on 16 vCPUs, summing to 8.6 min.", "r²SCAN+U search for the lowest filling of the orbitals, 2 runs (spin-polarised, light settings): 8 s (20 atoms, 12 k-points) and 23 s (10 atoms, 24 k-points) on 4 vCPUs.", "r²SCAN+U relaxation (10 atoms, 72 k-points, spin-polarised, 11 steps): 66 s on 16 vCPUs (Intel Xeon).", "r²SCAN+U single point with band energies, 3 runs (20 atoms, spin-polarised): from 19 s (24 k-points, bands at 14 k-points) to 59 s (150 k-points, bands at 21 k-points) on 16 vCPUs, summing to 2.0 min.", "r²SCAN+U+SOC single point with band energies, 2 runs (20 atoms, 24 k-points): 3.4 min (bands at 14 k-points) and 23 min (with a search for the band edges over many further k-points) on 16 vCPUs (Intel Xeon).", "Together these used 11 vCPU-hours."]}}